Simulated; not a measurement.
{"fragment": "SiClF2", "formula": "SiClF2", "face": "Mo₃Si(110)", "about": "Part of a network of reactions for the thermal atomic layer deposition of Mo3Si on itself. The slab was cut from the crystal at rev-vdW-DF2's lattice (a = 4.891 Å), and is 6.7 Å thick, with its lowest 44% of atoms held and Si outermost. In rev-vdW-DF2 it had the lowest surface energy of 15 endings of 5 low-index faces that aren't polar, each in its smallest cell, at chemical potentials midway between those of the film's equilibria with its two neighbouring solids. In rev-vdW-DF2's tests of this slab with Cl, CO and an adatom, a finer k-mesh than the energies' moved an energy of adsorption by up to 0.008 eV (0.5%), a wider cell (where the site was the same) by 0.005 eV (0.3%), and more held layers by 0.05 eV (3.1%), where the percentages are of those energies' mean size.", "method": "Plane-wave PAW DFT. rev-vdW-DF2 made the structures and vibrations, from starts that learned potentials proposed, and r²SCAN+rVV10, optB88-vdW and RPBE are single points on those structures. optB88-vdW is close kin to rev-vdW-DF2, so their agreement shows little, and RPBE has no dispersion, so it binds large fragments too weakly. A star marks what is adsorbed. Each fragment is alone in its cell on a clean face, where a film that grows is crowded and rough. Energies are electronic, with no zero-point energy unless they say so. The slab is Mo48Si24, with its lowest 32 atoms held, in a cell of 1.35 nm² by 22.5 Å, with a dipole correction. Its k-mesh is 2×2 shifted for structures and 3×3 shifted for energies, which are extrapolated from a Gaussian smearing of 0.2 eV. Each energy had a search for lower electronic states. rev-vdW-DF2's also tested for a magnet, and the other methods have spin only where it found one. Free molecules and solids were relaxed in rev-vdW-DF2 too, in cells and meshes of their own, and each method has one cutoff for them and the slab. Atoms count as bonded within 1.22 times the sum of their covalent radii plus 0.1 Å, and hollows of different stacking aren't told apart. Wavenumbers are with the slab held still, so by the reduced mass the stretch of a bond to one of its atoms is too low, by up to about half where that atom is much the lighter.", "search": "The learned potential PET-MAD relaxed 112 starts, which were made by docking it at random sites. It then tried 64 changes to the lowest. Another learned potential relaxed 144 more starts. DFT relaxed 4 of the proposed structures.", "known_errors": ["Against 9 binding energies of H, O and small molecules on Ru, Rh and Ir, derived from measurements, the mean absolute error was 0.33 eV (29% of the mean size) in rev-vdW-DF2, 0.49 (43%) in r²SCAN+rVV10, 0.33 (29%) in optB88-vdW and 0.29 (25%) in RPBE. In rev-vdW-DF2, all of them were too strong. RPBE's error is mostly that of NH₃ and two alkanes, which it binds too weakly or not at all. In rev-vdW-DF2, 7 differences between them of over 0.2 eV (0.61 on average) were 25% off, and 100% had the right sign. So rev-vdW-DF2 missed our pass mark (0.2 eV and 25%, with differences under 50% off and 85% right in sign). Trends between faces are barely tested. No measured case had a halogen, a precursor or a large ligand, or was on Mo or a compound.", "A random 75 early fragments were searched again, about three times as hard and from another seed. In rev-vdW-DF2 that found a state over 0.1 eV lower (3% of a mean formation energy) in 6 of them, by at most 0.8 eV. The larger ones among them had had about 50 to 65 starts on PET-MAD, where later ones have 112."], "first_starts_that_became_something_else_on_PET-MAD": {"SiF2* + Cl*": 3, "SiClF* + F*": 2}, "formation_energy_eV": {"reaction": "2 HF(g) + SiH4(g) + HCl(g) → SiClF2* + 3.5 H2(g)", "rev-vdW-DF2": -4.47, "r²SCAN+rVV10": -4.62, "optB88-vdW": -4.61, "RPBE": -3.43, "range": "1.19 eV, 28% of their mean size (0.15 eV without RPBE)", "signs": "agree"}, "in_rev-vdW-DF2": {"bonded": "Si to 1 Mo; Cl to 1 Mo", "bonds_to_the_slab_Å": {"Si2–Mo(s)": [2.49], "Cl4–Mo(s)": [2.63]}, "own_bonds_Å": {"F1–Si2": 1.61, "Si2–F3": 1.61, "Si2–Cl4": 2.27}, "bader_charge_e": -0.44, "bader_charges_e": {"F1": -0.86, "Si2": 1.95, "F3": -0.86, "Cl4": -0.68}, "work_function_eV": {"clean": 4.7, "with_it": 5.28}, "d_band_centre_of_the_bonded_atoms_when_clean_eV": -0.28, "largest_move_of_a_slab_atom_Å": 0.15, "wavenumbers_cm-1": "50 72 77 150 167 179 201 244 333 372 798 834", "poses_and_their_eV_above_it_on_the_structures_mesh": [["Si to 1 Mo; Cl to 1 Mo", 0.0], ["Si to 1 Mo", 0.24], ["Si to 1 Mo; Cl to 1 Si", 0.25], ["Si to 1 Mo and 1 Si; F to 1 Mo", 0.35]], "structure_Å": "F1 0.00 0.00 2.95; Si2 1.12 0.62 1.97; F3 2.43 0.64 2.92; Cl4 0.56 2.81 2.15; Mo(s) 1.22 0.02 -0.44; Mo(s) 0.41 3.04 -0.47"}, "run_times": ["a search for a fragment's poses with the learned potential PET-MAD (76 atoms): 390 s on 16 vCPUs (AMD EPYC).", "relaxations with a learned potential, and not DFT (76 atoms): 25 s on one shared H100.", "rev-vdW-DF2 relaxation of a slab, 5 runs (72 to 76 atoms): 31 to 127 s each on 16 vCPUs (AMD EPYC, Intel Xeon).", "rev-vdW-DF2 single point on a slab, with a search for lower electronic states, 3 runs (72 to 76 atoms): 19 to 416 s each on 16 vCPUs (AMD EPYC).", "r²SCAN+rVV10 single point on a slab, with a search for lower electronic states, 2 runs (72 to 76 atoms): 95 to 340 s each on 16 vCPUs (AMD EPYC, Intel Xeon).", "optB88-vdW single point on a slab, with a search for lower electronic states, 2 runs (72 to 76 atoms): 30 to 67 s each on 16 vCPUs (AMD EPYC).", "RPBE single point on a slab, with a search for lower electronic states, 2 runs (72 to 76 atoms): 39 to 63 s each on 16 vCPUs (AMD EPYC).", "rev-vdW-DF2 force constants of an adsorbate by finite differences in the DFT code (76 atoms): 504 s on 16 vCPUs (AMD EPYC)."]}